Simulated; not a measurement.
{"formula": "CaZr2F10", "space_group": "C2/c", "property": "point defect", "of": {"defect": "Zr vacancy"}, "method": {"name": "r²SCAN supercell at one k-point, searched from several starting structures in PBEsol, corrected for its size, and set against HSE06's band edges", "program": "VASP 6.6.1, with our DFT code for the band edges and the permittivity, and pydefect 0.10.1 for the correction"}, "notes": ["The remaining notes are on the crystal's structure and ground state.", "The gap of a halide in r²SCAN is typically 25 to 35% too narrow, by our tests."], "caution": "Some of these results are doubtful; see the notes after them.", "values": {"stable_charges": null, "transition_levels": null, "formation_energy_with_fermi_level_at_valence_band_top_eV": null, "formation_energy_with_fermi_level_in_mid_gap_eV": null}, "structure": {"cell": {"a": 5.582, "b": 15.822, "c": 8.809, "beta": 106.37}, "sites": [["Ca", "4e", 0, 0.0709, 0.25], ["Zr", "8f", 0.1821, 0.3508, 0.0742], ["F", "4e", 0, 0.3245, 0.25], ["F", "4e", 0, 0.8101, 0.25], ["F", "8f", 0.1206, 0.2167, 0.0673], ["F", "8f", 0.1529, 0.3654, 0.5786], ["F", "8f", 0.1883, 0.0656, 0.0546], ["F", "8f", 0.2389, 0.4551, 0.2064]], "relaxed_in": "r²SCAN", "starting_structure": "a guess, made by putting other elements into another crystal's structure, and relaxing or resizing it with learned potentials"}, "ground_state": {"method": "r²SCAN", "program": "our DFT code", "energy_above_hull_meV_per_atom": 36, "magnetic_order": "none"}, "notes_on_the_results": {"notes": ["Charges from +2 to −4 were calculated, in a supercell of 78 atoms whose images lie 11.5 Å apart. There, at one mean-value k-point, away from Γ, VASP relaxed 40 defect structures with PBEsol, and then, with r²SCAN, the best at each charge that the defect held. A relaxation stops, often at its first step in the second functional, once it is predicted to gain under 4 meV more in the first or 8 meV in the second, and that gain is counted. One that runs out of steps may have up to 50 meV left. The size correction (after Kumagai and Oba) uses a static permittivity taken as 7.8 to 9.6 by axis. In our DFT code's perturbation theory with r²SCAN a polar vibration is too near zero in frequency to fix the permittivity, and that vibration is taken as real and very soft.", "The band edges are HSE06's, by our DFT code, 8.2 eV apart. Aligned by the mean electrostatic potential, HSE06's valence-band top lies 1.05 eV below r²SCAN's, and its conduction-band bottom 0.50 eV above r²SCAN's, whose gap is 6.64 eV with the supercell's settings. Unless it is said below, a deep level stays put while those edges move, so its depth changes by that edge's shift.", "The defect's levels aren't settled, since at a charge of −2 a run didn't finish or didn't settle, and at a charge of −4 the whole cell rearranged. Started from the same rearrangement, the perfect supercell gains nothing that matters in PBEsol, so the rearrangement is the defect's own, and reaches too far for this cell.", "These further numbers aren't settled. A state at a charge of −4 isn't counted, since the whole cell rearranged. r²SCAN has only that state, and so no level. The formation energy in mid-gap is then 0.21 eV, under the conditions of growth that favour the defect most."], "on_the_method": {"known_error": "This sort of defect wasn't checked systematically, but donors' levels deeper than 0.1 eV were 0.4 eV from measured ones on average, and anion vacancies' 0.6 eV; formation energies were 0.5 eV off for Schottky and Frenkel pairs, nearly all in halides, and a like calculation of neutral oxygen vacancies was 0.8 eV off."}}, "run_times": {"this_property": ["Our DFT code, r²SCAN single point (26 atoms, 24 k-points): 12 s on 4 vCPUs (AMD EPYC).", "Our DFT code, HSE06 single point with band energies (26 atoms, 20 k-points, bands at 1 k-point): 99 s on 16 vCPUs (AMD EPYC).", "Our DFT code, r²SCAN single point with band energies (26 atoms, 60 k-points, bands at 4 k-points): 10 s on 16 vCPUs (AMD EPYC).", "Our DFT code, r²SCAN DFPT Γ-point phonons, permittivity and Born charges with their ground state (26 atoms, 24 k-points, further k-points of its own for the field's response): 54 s on 16 vCPUs (AMD EPYC).", "pydefect, finite-size charge corrections, 18 runs: 2 to 3 s each on 4 vCPUs, summing to 38 s.", "Its runs, timed or not, include those on the perfect crystal, and any on an element, but not those behind its hull of competing phases."]}}